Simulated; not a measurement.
{"formula": "La3Cu3Bi4", "space_group": "I-43d", "property": "point defect", "of": {"defect": "C on Bi's site"}, "method": {"name": "r²SCAN+rVV10 supercell at one k-point, searched from several starting structures in PBEsol, corrected for its size, and set against HSE06's band edges", "program": "VASP 6.6.1, with our DFT code for the band edges and the permittivity, and pydefect 0.10.1 for the correction", "known_error": "Twenty-four acceptors' levels were 0.26 eV from measured ones on average, and mostly too deep; formation energies were 0.5 eV off for Schottky and Frenkel pairs, nearly all in halides, and a like calculation of neutral oxygen vacancies was 0.8 eV off."}, "notes": ["Charges from +1 to −1 were calculated, in a supercell of 60 atoms whose images lie 10.0 Å apart. There, at one mean-value k-point, away from Γ, VASP relaxed nine defect structures with PBEsol, and then, with r²SCAN+rVV10, the best at each charge that the defect held. A relaxation stops, often at its first step in the second functional, once it is predicted to gain under 4 meV more in the first or 8 meV in the second, and that gain is counted. One that runs out of steps may have up to 50 meV left. The size correction (after Kumagai and Oba) uses a static permittivity of 28, from our DFT code's perturbation theory with r²SCAN. That functional gives this crystal a direct gap of only 0.49 eV, so the permittivity is a rough one, from a coarse k-mesh that avoids the points of high symmetry.", "Only the nearest neighbours are listed, so longer bonds may be left out.", "The remaining notes are on the crystal's structure and ground state.", "The ground state's band edges weren't searched for again with spin–orbit coupling, so its gap with that may be too wide. The ground state's two gaps alone don't show whether spin–orbit coupling has inverted the bands.", "With spin–orbit coupling a gap in r²SCAN+rVV10 is usually too narrow, unless the bands are inverted, so it needn't be nearer the real one than the gap without."], "caution": "Some of these results are doubtful; see the notes after them.", "structure": {"cell": {"a": 10.024}, "sites": [["La", "12a", 0.375, 0, 0.25], ["Cu", "12b", 0.875, 0, 0.25], ["Bi", "16c", 0.0805, 0.0805, 0.0805]], "relaxed_in": "r²SCAN+rVV10", "starting_structure": "a calculated one from the Materials Project"}, "values": {"host_band_gap_eV": 0.54, "stable_charges": [0, -1], "transition_levels": [{"charges": "0/-1", "above_valence_band_eV": 0.01, "below_conduction_band_eV": 0.52, "kind": "shallow acceptor"}], "formation_energy_with_fermi_level_at_valence_band_top_eV": {"0": 4.34, "-1": 4.36}, "formation_energy_with_fermi_level_in_mid_gap_eV": 4.09, "growth_for_these_energies": {"favours_the_defect": "most", "chemical_potentials_from_elements_at_0_K_eV": {"C": 0.0, "Bi": -0.05}, "in_equilibrium_with": ["the phases into which the crystal would decompose, in its place", "elemental C", "solid LaBi₂ from our own calculations", "solid LaBi from the Materials Project"]}}, "ground_state": {"method": "r²SCAN+rVV10", "program": "our DFT code", "energy_above_hull_meV_per_atom": 8, "magnetic_order": "none"}, "notes_on_the_results": {"notes": ["Aligned by the mean electrostatic potential, HSE06's valence-band top lies 0.10 eV below r²SCAN+rVV10's, and its conduction-band bottom level with r²SCAN+rVV10's, whose gap is 0.43 eV with the supercell's settings. These values leave out spin–orbit coupling, which narrows the ground state's gap by 0.21 eV. Unless it is said below, a deep level stays put while those edges move, so its depth changes by that edge's shift.", "The level (0/−1) is shallow: no deeper state of its hole was found by a search that began in PBEsol, and a hydrogen-like model with a calculated band mass of 0.84 free-electron masses binds it by roughly 0.015 eV.", "At a charge of −1, it has 3 Cu at 1.86 to 2.06 Å and 3 La at 2.56 to 3.14 Å, where Bi had 3 Cu at 2.79 Å and 6 La at 3.44 to 3.50 Å (of which 3 La are now 3.94 to 4.52 Å away), and lies 1.0 Å off the site, and 2 Cu atoms have moved 1.5 to 1.8 Å towards the defect's site.", "These energies put the crystal 8 meV per atom above its competing phases of other formulas, which is within the functional's error, so it is taken as level with them, which narrows the chemical potentials' range or fixes them.", "Much of the conduction-band bottom lies on La, whose 4f levels r²SCAN+rVV10 misplaces, so the defect's levels are less sure than usual.", "With the Fermi level at the valence-band top, the formation energy is 5.16 eV at a charge of +1. By these runs that charge is never stable, and in a larger cell the defect may not keep it.", "The remaining notes are on the crystal's structure and ground state.", "In r²SCAN+rVV10, a gap as narrow as this crystal's is often half the real one, or less."]}, "run_times": {"this_property": ["Our DFT code, r²SCAN single point, 2 runs (20 atoms): 20 s (3×3×3 k-mesh) and 39 s (5×5×5 k-mesh) on 4 vCPUs (AMD EPYC).", "Our DFT code, r²SCAN single point with band energies (20 atoms, 4×4×4 k-mesh, bands at 20 k-points): 22 s on 16 vCPUs (AMD EPYC).", "Our DFT code, r²SCAN single point with band energies, 2 runs (20 atoms): 52 s (4×4×4 k-mesh, bands at 9 k-points) and 57 s (32 k-points, bands at 4 k-points) on 4 vCPUs.", "Our DFT code, HSE06 single point with band energies (20 atoms, 3×3×3 k-mesh, bands at 1 k-point): 3.3 min on 16 vCPUs (AMD EPYC).", "Our DFT code, r²SCAN DFPT permittivity and Born charges with their ground state (20 atoms, 3×3×3 k-mesh): 76 s on one H100 GPU.", "Our DFT code, r²SCAN DFPT Γ-point phonons with their ground state (20 atoms, 3×3×3 k-mesh): 2.3 min on one H100 GPU.", "pydefect, finite-size charge corrections, 8 runs: 2 to 3 s each on 4 vCPUs (AMD EPYC), summing to 17 s.", "Its runs, timed or not, include those on the perfect crystal, and any on an element, but not those behind its hull of competing phases."]}}